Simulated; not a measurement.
{"formula": "Er2CdS4", "space_group": "Fd-3m", "property": "the f ion's valence, multiplet and levels, and the gap that they leave", "method": {"name": "the Hubbard-I limit, starting from the crystal as relaxed in r²SCAN", "program": "Elk 10.2.4; Quantum ESPRESSO 7.5 for the free ion's tabulated level and orbital", "run_in": "PBEsol", "as_run": ["Hubbard-I limit, from all-electron PBEsol without spin in Elk, with Er's 4f electrons held in its core. The model omits their mixing with the bands, and their crystal field. The count is changed on every Er at once, so a dilute one's levels may differ."], "by_quantity": ["effective moment of the f ion: the free ion's multiplets, at 300 K", "position of the lowest empty 4f level, valence of the f ion: Hubbard-I limit"], "in_general": "All-electron PBEsol holds the f electrons in the core. Half an electron more or fewer gives the energy to gain or lose one. The free ion's multiplets are added, scaled to the lanthanides' measured spectra and ionisation energies (NIST). Mixing, crystal field and relaxation are left out. The loss energy is within 0.4 eV of EuO's and Ce₂O₃'s measured gaps, the gain energy 1 eV under Eu₂O₃'s (arXiv:1203.6771, cond-mat/0503667). Elk gives the crystal's levels, Quantum ESPRESSO the free ion's level and orbital, and TRIQS its multiplets. Our own scripts integrate the orbital's repulsion, add these up and choose the valence.", "caveats": ["PBEsol puts the filled bands too high.", "The f level, and any gap that it sets, moves by about 0.3 eV with the size of the sphere in which the f electrons are held.", "Our PAW files hold the 4f electrons of Er in the core, as those of a trivalent ion, so its 4f moments and levels are left out unless a method treats that shell by name."]}, "notes": ["Hubbard-I limit, from all-electron PBEsol without spin in Elk, with Er's 4f electrons held in its core. The model omits their mixing with the bands, and their crystal field. The count is changed on every Er at once, so a dilute one's levels may differ."], "values": {"f_ion's_valence_in_the_Hubbard-I_limit": 3, "energy_to_lift_an_f_electron_into_the_empty_bands_in_the_Hubbard-I_limit_in_eV": 5.9, "energy_to_bring_an_electron_from_the_filled_bands_into_the_f_shell_in_the_Hubbard-I_limit_in_eV": 4.3, "gap_in_the_Hubbard-I_limit_where_it_is_zero_or_a_4f_level_sets_it_in_eV": null, "PBEsol_gap_of_the_bands_other_than_f_at_the_valence_in_the_Hubbard-I_limit_in_eV": 0.9, "free_f_ion's_effective_moment_at_300_K_in_μB": 9.6}, "structure": {"origin_choice": 2, "cell": {"a": 11.155}, "sites": [["Er", "16c", 0, 0, 0], ["Cd", "8b", 0.375, 0.375, 0.375], ["S", "32e", 0.2425, 0.2425, 0.2425]], "relaxed_in": "r²SCAN", "starting_structure": "a measured one from the Crystallography Open Database"}, "notes_on_the_results": {"notes": ["Er is trivalent here, with eleven 4f electrons. For each Er, it would cost 5.9 eV to lift one into the empty bands and 4.3 eV to bring one in from the filled bands.", "With trivalent Er, the other bands have a gap of 0.9 eV, which PBEsol usually makes 1 to 2 eV too small. PBEsol puts the filled bands too high. With Eu³⁺ filling the cells of 15 hosts, the cost of gaining an electron came out 0.2 to 2 eV under the peak of its charge-transfer absorption in them (Dorenbos, J. Mater. Chem. C 11, 8129, 2023), and least so beside Ti, V or S. The 4f levels lie outside that gap, though they may lie just inside the true one.", "Before rounding, the two costs add up to 10.3 eV. Of that, 0.9 eV is the bands' gap, and +0.3 eV comes from Hund's rules and spin–orbit coupling. The other 9.1 eV is mostly the screened repulsion U between evenly spread 4f electrons, and partly the Fermi level's shift as the other bands fill or empty.", "The free ion's ground multiplet is ⁴I15/2, with g = 1.20 and a saturated moment of 9.0 μB, and the next lies 808 meV higher. Its effective moment at 300 K is 9.6 μB.", "Leaving the ion in an excited multiplet gives further strong peaks, which cost up to 4.4 eV more in photoemission."]}, "run_times": {"this_calculation": ["Elk, PBEsol all-electron ground state with f electrons in the core, 3 runs (14 atoms): 97 s to 5.7 min each on 16 vCPUs (AMD EPYC), summing to 9.4 min."]}}